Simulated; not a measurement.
{"formula": "Sr5V3O12F", "space_group": "P6_3/m", "property": "band gap", "method": {"name": "HSE06, without phonons or spin–orbit coupling, but for the values that name the coupling", "program": "dft"}, "notes": ["HSE06's band edges were sought on its k-mesh, at points where the ground state's bands lie at or near their edges, and where its own levels pointed to a narrower gap. So a place that symmetry doesn't fix is usually taken from those bands, and is only rough.", "Coordinates of k are in the reciprocal axes of the conventional cell."], "values": {"band_gap_eV": 5.66, "gap_type": "indirect, but nearly direct", "valence_top_at": "near k = (0.17, 0.08, 0)", "conduction_bottom_at": "near k = (0, 0, 0.33)", "least_direct_gap_eV": 5.69, "least_direct_gap_at": "near k = (0.12, 0, 0)", "band_gap_with_spin_orbit_eV": 5.66}, "structure": {"cell": {"a": 10.008, "c": 7.43}, "sites": [["Sr", "4f", "1/3", "2/3", 0.0011], ["Sr", "6h", 0.0097, 0.2494, 0.25], ["V", "6h", 0.3991, 0.3678, 0.25], ["O", "6h", 0.1656, 0.6825, 0.25], ["O", "6h", 0.5297, 0.1268, 0.25], ["O", "12i", 0.0918, 0.3411, 0.5675], ["F", "2a", 0, 0, 0.25]], "relaxed_in": "r²SCAN", "starting_structure": "a calculated one from the Materials Project"}, "ground_state": {"method": "r²SCAN", "program": "dft", "energy_above_hull_meV_per_atom": 0, "band_gap_eV": 4.42, "magnetic_order": "none"}, "notes_on_the_results": {"notes": ["Spin–orbit coupling doesn't change the gap in r²SCAN on this structure, and so is taken not to change HSE06's."], "on_the_method": {"known_error": "In our tests on 35 oxides of early transition metals to which it gave over 4 eV, HSE06's gap was always wider than the measured one, mostly an edge of absorption, by 1.0 eV on average."}}, "run_times": {"this_property": ["HSE06 single point with band energies (42 atoms, 12 k-points, bands at 8 k-points): 77 s on 16 vCPUs (AMD EPYC).", "r²SCAN+SOC single point with band energies (42 atoms, 3×3×3 k-mesh, with a search for the band edges over many further k-points): 41 s on 16 vCPUs (AMD EPYC).", "Together these used 31 vCPU-minutes.", "Of these, the runs added for a study of the band edges with spin–orbit coupling (methods run: r²SCAN+SOC) used 11 vCPU-minutes.", "A calculation may also rest on runs that weren't added for it."]}}